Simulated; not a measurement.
{"formula": "Rb2AgBrF3", "space_group": "Amm2", "property": "effective masses", "method": {"name": "r²SCAN without spin–orbit coupling or phonons, as the bare bands' conductivity masses, averaged over each edge's carriers at 300 K", "program": "The DFT code and BoltzTraP2 26.3.1"}, "notes": ["A carrier's mass is the harmonic mean over directions.", "The distance to the next band is the least at one k-point, among the states within 0.1 eV of the edge.", "The masses are averaged over magnetic domains.", "The moments are held in their order, which a real crystal may have lost at 300 K. Another order, even of nearly the same energy, can halve or double a heavy mass.", "Values are capped at 50 mₑ. A heavier mass is only rough, and the interpolation's noise can make it far too light.", "The remaining notes are on the crystal's structure and ground state.", "r²SCAN can choose the wrong magnetic order, or give one to a crystal that really has none."], "caution": "Some of these results are doubtful; see the notes after them.", "values": {"electron_mass_mₑ": 12, "electron_masses_by_direction_mₑ": {"along b": 8.2, "along c": 8.7, "along a": "over 50"}, "electron_density_of_states_mass_mₑ": 14, "effective_density_of_conduction_states_at_300_K_per_cm3": 1.3e+21, "distance_to_the_next_conduction_band_of_its_spin_eV": 2.89, "hole_mass_mₑ": 1.6, "hole_masses_by_direction_mₑ": {"along a": 0.56, "along c": 38, "along b": "over 50"}, "hole_density_of_states_mass_mₑ": 7.4, "effective_density_of_valence_states_at_300_K_per_cm3": 5.1e+20, "distance_to_the_next_valence_band_of_its_spin_eV": 0.01}, "structure": {"cell": {"a": 3.781, "b": 10.711, "c": 8.031}, "sites": [["Rb", "4d", 0, 0.2005, 0], ["Ag", "2b", 0.5, 0, 0.3031], ["Br", "2b", 0.5, 0, 0.6136], ["F", "2b", 0.5, 0, 0.0408], ["F", "4e", 0.5, 0.1939, 0.2828]], "relaxed_in": "r²SCAN", "starting_structure": "a calculated one from the Open Quantum Materials Database"}, "ground_state": {"method": "r²SCAN", "program": "dft", "energy_above_hull_meV_per_atom": 26, "magnetic_order": "antiferromagnetic"}, "notes_on_the_results": {"notes": ["Electrons: 8.23 mₑ along b, 8.65 along c and 160 along a, with a harmonic mean of 12.3. Their density-of-states mass, with all bands and valleys, is 13.7 mₑ. At the edge's own wavevector, the next band of its spin lies 3.87 eV higher. Among the states within 0.1 eV of the edge, that vertical distance falls to about 2.89 eV.", "Holes: 0.56 mₑ along a, 38.3 along c and 61 along b, with a harmonic mean of 1.63. Their density-of-states mass, with all bands and valleys, is 7.44 mₑ. At the edge's own wavevector, the next band of its spin lies 0.10 eV lower. Among the states within 0.1 eV of the edge, that vertical distance falls to about 0.01 eV.", "The gap of these bands, 0.84 eV, is well under HSE06's, 1.80, so their edges may be other states than the real ones, or have other shapes.", "The magnetic cell is twice as large as the crystal's primitive cell. That folds the bands, so the next band can be the same one, brought from another wavevector.", "The remaining notes are on the crystal's structure and ground state.", "Without a U, the gap in r²SCAN of a compound with moments on an open d shell can be several times too narrow."], "on_the_method": {"known_error": "We have no test on magnets or on bands as narrow as its electrons', whose masses depend strongly on the functional, and whose real carriers often hop as small polarons."}}, "run_times": {"this_property": ["r²SCAN single point with band energies, 7 runs (14 atoms, 192 k-points, spin-polarised): from 27 s (bands at 1 k-point) to 2.2 min (bands at 320 k-points) on 16 vCPUs (Intel Xeon), summing to 7.6 min.", "BoltzTraP2, band interpolation and Boltzmann transport (14 atoms, 6 bands, 651 irreducible k-points): 20 s on 4 vCPUs (Intel Xeon).", "Together these used 2.0 vCPU-hours."]}}